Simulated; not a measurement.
{"series": "Capture at the (+3/+2) level of Mg_Al in α-Al₂O₃, alone and with a neighbouring defect", "what_changes": "the neighbour", "about": "These values are gathered from the members' own records, and the series may have further members that aren't given here. A pair of members is compared in the methods that have both. The methods disagree on it if two put it in opposite orders, each by more than any stated margin, and it's otherwise too close to tell if one is within that margin. Signs are counted likewise. A percentage is null where the mean size is within the margin. Agreement between methods doesn't show that they're right.", "quantities": [{"quantity": "the level above the valence band, in eV", "methods_and_checks": ["DFT, in supercells of 120 to 224 sites, with the screened hybrid HSE06, r²SCAN with 1/ε∞ of exact exchange (DD-r²SCAN), the middle-range hybrid HISS and plain r²SCAN. Each has its own band edges and its own curves, along the line between the two charges' minima. A small v is a vacancy. HSE06's levels passed their lab check, missing 55 measured ones, mostly in Si, Ge and GaN, by 0.13 eV on average (10% of the gap), while HISS's and r²SCAN's failed it. HSE06's differences within a host missed by 0.14 eV, nearly their own mean size, its only three in oxides were about 0.4 eV too shallow, and no gate oxide or silicon nitride was checked."], "members": [{"member": "C_Al–Mg_Al", "note": "Its own record has further notes. It's outside the gap in r²SCAN.", "HSE06": 0.12, "DD-r²SCAN": 1.14, "HISS": 0.5, "r²SCAN": -0.47}, {"member": "C_O–Mg_Al", "note": "Its own record has further notes. In C_O–Mg_Al(+3), C has left its site. In C_O–Mg_Al(+2), C has left its site. The search for starts, in HSE06 or r²SCAN, met a state well under its own lowest C_O–Mg_Al(+3), at this charge or another, in which the host had rearranged further or another defect had formed. That state wasn't taken as a start.", "HSE06": 2.03, "DD-r²SCAN": 2.92, "HISS": 2.56, "r²SCAN": 1.13}], "agreement": {"margin": 0.03, "all methods": {"on_each_member's_sign": {"agree": 1, "disagree": 1}, "on_each_pair's_order": {"agree": 1, "disagree": 0}}, "DD-r²SCAN against HSE06": {"on_each_member's_sign": {"agree": 2, "disagree": 0}, "on_each_pair's_order": {"agree": 1, "disagree": 0}, "mean_difference": 0.955, "mean_absolute_difference_as_percent_of_the_mean_size": 88.8, "mean_absolute_difference_in_changes_between_members_as_percent_of_their_mean_size": 6.8}, "HISS against HSE06": {"on_each_member's_sign": {"agree": 2, "disagree": 0}, "on_each_pair's_order": {"agree": 1, "disagree": 0}, "mean_difference": 0.455, "mean_absolute_difference_as_percent_of_the_mean_size": 42.3, "mean_absolute_difference_in_changes_between_members_as_percent_of_their_mean_size": 7.9}, "r²SCAN against HSE06": {"on_each_member's_sign": {"agree": 1, "disagree": 1}, "on_each_pair's_order": {"agree": 1, "disagree": 0}, "mean_difference": -0.745, "mean_absolute_difference_as_percent_of_the_mean_size": 69.3, "mean_absolute_difference_in_changes_between_members_as_percent_of_their_mean_size": 16.2}}}, {"quantity": "the mean of the two charges' relaxation energies, in eV", "methods_and_checks": ["DFT, in supercells of 120 to 224 sites, with the screened hybrid HSE06, r²SCAN with 1/ε∞ of exact exchange (DD-r²SCAN), the middle-range hybrid HISS and plain r²SCAN. Each has its own band edges and its own curves, along the line between the two charges' minima. A small v is a vacancy. These missed their lab check: 20 in HSE06, mostly in GaN, were too large by 0.17 eV on average (53% of their mean), as an offset and not a factor, though changes within a host were good to 28%."], "members": [{"member": "C_Al–Mg_Al", "note": "Its own record has further notes. HSE06's and r²SCAN's rest on an extended curve.", "HSE06": 1.16, "DD-r²SCAN": 1.56, "HISS": 1.55, "r²SCAN": 0.62}, {"member": "C_O–Mg_Al", "note": "Its own record has further notes. In C_O–Mg_Al(+3), C has left its site. In C_O–Mg_Al(+2), C has left its site.", "HSE06": 1.7, "DD-r²SCAN": 1.85, "HISS": 1.85, "r²SCAN": 1.57}], "agreement": {"margin": 0.03, "all methods": {"on_each_member's_sign": {"agree": 2, "disagree": 0}, "on_each_pair's_order": {"agree": 1, "disagree": 0}}, "DD-r²SCAN against HSE06": {"on_each_member's_sign": {"agree": 2, "disagree": 0}, "on_each_pair's_order": {"agree": 1, "disagree": 0}, "mean_difference": 0.275, "mean_absolute_difference_as_percent_of_the_mean_size": 19.2, "mean_absolute_difference_in_changes_between_members_as_percent_of_their_mean_size": 46.3}, "HISS against HSE06": {"on_each_member's_sign": {"agree": 2, "disagree": 0}, "on_each_pair's_order": {"agree": 1, "disagree": 0}, "mean_absolute_difference_as_percent_of_the_mean_size": 18.9, "mean_absolute_difference_in_changes_between_members_as_percent_of_their_mean_size": 44.4}, "r²SCAN against HSE06": {"on_each_member's_sign": {"agree": 2, "disagree": 0}, "on_each_pair's_order": {"agree": 1, "disagree": 0}, "mean_difference": -0.335, "mean_absolute_difference_as_percent_of_the_mean_size": 23.4, "mean_absolute_difference_in_changes_between_members_as_percent_of_their_mean_size": 75.9}}}, {"quantity": "the classical barrier to capturing a hole, in eV, where the level is in the gap and the curves give one under 2.5", "methods_and_checks": ["DFT, in supercells of 120 to 224 sites, with the screened hybrid HSE06, r²SCAN with 1/ε∞ of exact exchange (DD-r²SCAN), the middle-range hybrid HISS and plain r²SCAN. Each has its own band edges and its own curves, along the line between the two charges' minima. A small v is a vacancy. These missed their lab check: half of 16 in HSE06 were 0.12 to 2.3 eV where the measured activation energy is under 0.09, so a high one doesn't show that the real capture is slow."], "members": [{"member": "C_Al–Mg_Al", "note": "Its own record has further notes.", "DD-r²SCAN": 0.03}, {"member": "C_O–Mg_Al", "note": "Its own record has further notes. In C_O–Mg_Al(+3), C has left its site. In C_O–Mg_Al(+2), C has left its site.", "HSE06": 0.03, "HISS": 0.09, "r²SCAN": 0.02}]}]}